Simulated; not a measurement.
{"formula": "CuZn", "space_group": "Pm-3m", "property": "sound speeds, the Debye temperature, and rough estimates of the thermal conductivity", "method": {"name": "Christoffel's equation for sound, starting from the crystal as relaxed in RPBE", "program": "dft", "run_in": "RPBE", "by_quantity": ["Debye temperature, longitudinal speed of sound, transverse speed of sound: RPBE, from the elastic constants"], "in_general": "The elastic constants, from strained cells in the ground state's own method, give the speeds and the Debye temperature. Cahill's model gives the conductivity of a glass, and Slack's formula a rough one for the crystal, with no scattering calculated and the anharmonicity guessed from Poisson's ratio. In our test on 51 measured crystals, with r²SCAN's elastic constants, Slack's was typically off by a factor of 2.6, either way. The ground state's own program gives the stresses. Our own scripts fit the elastic constants to them, and apply the published formulas."}, "values": {"longitudinal_sound_speed_of_a_polycrystal_in_km/s": 4.24, "shear_sound_speed_of_a_polycrystal_in_km/s": 1.96, "Debye_mean_of_the_sound_speeds_in_km/s": 1.92, "highest_sound_speed_in_any_direction_in_km/s": 5.12, "lowest_sound_speed_in_any_direction_in_km/s": 0.79, "acoustic_impedance_of_a_polycrystal_in_MRayl": 33.6, "Debye_temperature_from_the_elastic_constants_in_K": 240, "least_lattice_thermal_conductivity_at_300_K_by_Cahill's_model_in_W/(m_K)": 0.74, "lattice_thermal_conductivity_at_300_K_by_Slack's_formula_in_W/(m_K)": null}, "structure": {"cell": {"a": 3.001}, "sites": [["Cu", "1a", 0, 0, 0], ["Zn", "1b", 0.5, 0.5, 0.5]], "relaxed_in": "RPBE", "starting_structure": "a measured one from the Crystallography Open Database"}, "notes_on_the_results": {"notes": ["Sound, from the elastic constants by the DFT code's RPBE: in a polycrystal 4.24 km/s lengthwise and 1.96 in shear, from a bulk modulus of 102 GPa, a shear modulus of 30.4 GPa and a density of 7.92 g/cm³. Its acoustic impedance is 33.6 MRayl.", "The three waves' speeds in km/s are 3.70, 3.17 and 3.17 along a. Over all directions they range from 0.79 to 5.12.", "Debye temperature: 240 K, from a mean speed of 1.92 km/s, which is over the single crystal's directions and weights the slowest waves most.", "Cahill's model gives 0.74 W/(m K) at 300 K for the conductivity that its lattice would have as a glass, which is roughly the least that it could have.", "In RPBE it is a metal, whose electrons carry and scatter heat, so Slack's estimate is left out."]}, "run_times": {"this_calculation": ["RPBE relaxation in a fixed cell for the elastic constants, 2 runs (2 atoms, 27×27×27 k-mesh, 1 step): 4 to 6 s each on 16 vCPUs (AMD EPYC)."]}}